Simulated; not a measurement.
{"formula": "Ca5GeSe6", "space_group": "C2/m", "property": "large polarons", "method": {"name": "r²SCAN+rVV10, by Fröhlich's model and Feynman's solution of it, from the band masses, the Born charges and the vibrations at Γ, with the response to a field in r²SCAN", "program": "dft", "known_error": "In our tests on six simple semiconductors and halides, the electrons' coupling lay within 20% of the value that follows from measurements in five (listed by Devreese, arXiv:cond-mat/0004497) and was half of it in CuCl (whose measured phonon we took from memory), and holes, edges of d or f bands and compounds of Pb, Bi or Po weren't tested."}, "notes": ["Spin–orbit coupling is left out. Where an edge is made of the levels of Se, other than s levels, it can change that carrier's mass severalfold, and the other values change with the mass.", "Masses are in electron masses, at the polar phonons' energy from each band edge, and α is the Fröhlich coupling. The model leaves out short-range forces, which can trap a carrier whatever its α.", "Here k is in the reciprocal vectors of the cell that is given.", "The remaining notes are on the crystal's structure and ground state.", "The gap in r²SCAN+rVV10 is typically 20 to 30% too narrow, by our tests."], "caution": "Some of these results are doubtful; see the notes after them.", "values": {"electron_frohlich_coupling": null, "electron_polaron_binding_meV": null, "electron_polaron_mass_m_e": null, "hole_frohlich_coupling": 3.92, "hole_polaron_binding_meV": 95, "hole_polaron_mass_m_e": 4.2, "mean_longitudinal_polar_phonon_meV": 23}, "structure": {"cell": {"a": 7.191, "b": 12.453, "c": 7.19, "beta": 109.47}, "sites": [["Ca", "2a", 0, 0, 0], ["Ca", "4g", 0, 0.3338, 0], ["Ca", "4h", 0, 0.1667, 0.5], ["Ge", "2d", 0, 0.5, 0.5], ["Se", "4i", 0.2543, 0, 0.7459], ["Se", "8j", 0.2461, 0.3361, 0.7469]], "relaxed_in": "r²SCAN+rVV10", "starting_structure": "a calculated one from the Alexandria database"}, "ground_state": {"method": "r²SCAN+rVV10", "program": "dft", "energy_above_hull_meV_per_atom": 40, "magnetic_order": "none"}, "notes_on_the_results": {"notes": ["ε∞ is 6.27 and ε₀ is 28.9, and 1/ε∞ − 1/ε₀, as a mean over directions, is 0.124. The longitudinal polar modes that screen most lie between 12 and 33 meV.", "Electrons, at the zone-boundary point k = (0.5, 0.5, −0.5): the conductivity mass is 0.41, and α uses ⟨√m⟩² = 0.46. Summed over the polar modes, α is 2.12, and with a mean phonon of 23 meV the length √(ħ/2mω) is 19.0 Å. The polaron is bound by 49.9 meV, and its mass is 0.66. With the band's anisotropy, the coupling is taken to add to the polaron's mass as α = 2.39 would in a round band. By direction and band, the masses run from about 0.31 to 1.4 or more, so one mass stands for them only roughly. None of these numbers for the electrons counts as a value, since in r²SCAN+rVV10 another valley at the zone-boundary point k = (0, 1, 0), or a flat stretch of the band, lies within 0.05 eV of their edge, and the model leaves that out.", "Holes, at a point near k = (0.25, 0, 0.25): the conductivity mass is 1.5, and α uses ⟨√m⟩² = 1.6. Summed over the polar modes, α is 3.92, and with a mean phonon of 23 meV the length √(ħ/2mω) is 10.2 Å. The polaron is bound by 95.5 meV, and its mass is 4.2. By direction and band, the masses run from about 0.91 to 2.9 or more, so one mass stands for them only roughly."]}, "run_times": {"this_property": ["r²SCAN+rVV10 finite-difference Γ-point phonons with their ground state (12 atoms, 60 k-points): 3.5 min on 16 vCPUs (Intel Xeon).", "r²SCAN DFPT permittivity and Born charges with their ground state (12 atoms, 60 k-points, further k-points of its own for the field's response): 19 s on 16 vCPUs (AMD EPYC).", "r²SCAN+rVV10 single point with band energies, 2 runs (12 atoms, 32 k-points): 30 s (bands at 196 k-points) and 40 s (bands at 189 k-points) on 16 vCPUs (Intel Xeon).", "r²SCAN+rVV10 single point with band energies, 2 runs (12 atoms, 32 k-points, bands at 15 k-points): 15 to 19 s each on 4 vCPUs (Intel Xeon).", "Together these used 83 vCPU-minutes."]}}